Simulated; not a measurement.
{"property": "capture of carriers at a defect's level", "host": "monoclinic HfO₂", "formula": "HfO2", "space_group": "P2_1/c", "defect": "an interstitial W", "symbol": "W_i", "level": "(+3/+2)", "series": ["Capture at the levels of W_i in monoclinic HfO₂", "Capture at the (+3/+2) level of W_i in monoclinic HfO₂, alone and with a neighbouring defect", "Capture at the (+3/+2) level of interstitials in monoclinic HfO₂", "Capture at the (+3/+2) level of interstitial W, in several hosts"], "method": "Every value is calculated by DFT, and not measured, in our plane-wave PAW DFT code. Each is under its method's name: the screened hybrid HSE06; DD-r²SCAN, which is r²SCAN with a share of 1/ε∞ = 0.22 of unscreened exact exchange; the middle-range hybrid HISS; or plain r²SCAN, whose gap is too narrow. The cell has 144 sites, on r²SCAN's lattice, with one mean-value k-point and smooth cutoffs centred on 510 eV (HSE06 and HISS) and 540 eV (DD-r²SCAN and r²SCAN). Each charge's start came from a search of many sites, shapes and spins in r²SCAN and HSE06. HSE06 relaxed those starts. To find two states that a downhill path joins, one charge's structure is then given the other charge and relaxed. Each method relaxed both states at those spins, and followed each along the line through the minima, with closed shells kept unpolarised. Lower electronic states were searched for at both minima's structures, and not at the other points. The points take a looser SCF tolerance than the default, which moved a test's energy by under 0.2 meV. Where the carrier leaves its orbital on the defect, the difference of the two curves is extended as a straight line. Levels have Kumagai and Oba's correction (Phys. Rev. B 89, 195205), and count from that method's own band edges. The ions beyond the cell are added, as a second vibration that a point charge displaces, to the relaxation energies, Huang–Rhys factors, light, barriers and cross-sections. Cross-sections follow Alkauskas, Yan and Van de Walle (Phys. Rev. B 90, 075202), on each method's anharmonic curves. All take HSE06's electron–phonon coupling with the bands within 26 meV of the edge, uncorrected for the cell's charge, and a point charge's Sommerfeld factor at HSE06's harmonic mean mass. That analysis is by our own code. There is no spin–orbit coupling, dispersion term, vibrational entropy or narrowing of the gap by vibrations.", "lab_check": {"result": "This kind missed most of the marks that were set before it was compared with measurements. Only its levels passed. The figures are HSE06's, mostly for Si, Ge and GaN, and no gate oxide or silicon nitride was checked.", "levels": "Passed in HSE06 and DD-r²SCAN, and missed in the other two. 55 of 57 were found, and missed by 0.13 eV on average (10% of the gap), and by up to 0.67. DD-r²SCAN's missed by 0.13, HISS's by 0.18 and r²SCAN's by 0.28. Differences within a host missed by 0.14 eV, which is 90% of their mean size, though those over 0.2 eV had the right sign in 93% of pairs. The only three in oxides (Ga₂O₃ and ZnO) were all about 0.4 eV too shallow (34 to 71% of their depth). HSE06's gaps of GaN and AlN are 8% too narrow, and the other hybrids' 5 to 16% too wide. Oxides' gaps may be further off.", "relaxation_energies": "Missed. 20 were too large by 0.17 eV on average (53% of the measured mean), as an offset and not a factor, and the other hybrids' were larger still. In GaN about 0.07 eV of that comes from how the measured ones are defined. Changes within a host were good to 28%, and those over 0.1 eV had the right sign in 96% of pairs. Ten phonon energies were 37% too low, largely as they leave out the ions beyond the cell.", "light": "Missed. All 16 energies were too low, by 0.45 eV on average (17%; DD-r²SCAN's missed by 12% and HISS's by 11%) and by up to 1.3 in ZnO, though changes over 0.2 eV within a host all had the right sign. Ten widths in GaN were within 11% on average, but their order was unreliable.", "cross_sections": "Missed badly. 30 of 44 got a value. The 16 that release under three times their relaxation energy were off by a median factor of 10, and by up to 10⁵. The other 14 were off by a median factor of about 6,000, and by up to 10¹⁰ or more, nearly all too low, as were all 7 at attractive centres.", "barriers": "Missed. The cross-sections' own had a value for only 11, which missed by 0.02 eV on average, or as much as their size. Of the 16 classical barriers on the curves, 8 were under 0.1 eV, and the rest were 0.12 to 2.3 eV. So a high barrier or a small cross-section here doesn't show that the real capture is slow."}, "known_error": "A random sample, of 69 levels of 25 defects, was repeated in HSE06 in a cell about twice as large, at one k-point. In gaps over 2 eV the levels moved by 0.3% of the gap on average, the relaxation energies by 1.5% of their mean and the barriers by 5% of theirs. In narrower gaps those were 1.3%, 7% and 27%, the last mostly in a few cases. Cross-sections typically moved under twofold, but at worst by over 10⁵ (in Ge). By the later, fuller set of those repeats, about one in nine distances between the minima, and one in seven Huang–Rhys factors, moved by 10% or more. Searching 26 crossings in all coordinates changed their barriers by about 20% of their mean, and lowered 5 by over 0.1 eV. In a small cell, VASP's HSE06 repeated 172 sums of the two relaxation energies to 0.3% of their mean in the wider gaps, and to 0.5% in the narrower. In one more it ended in another electronic state, and was 55% higher. A barrier that rests on an extended curve is rough. Searching 47 defects again, with three times the random moves, found a state that was over 0.1 eV lower at 5 of their 154 stable charges (3%), all in oxides.", "definitions": "Q is the mass-weighted distance along the straight line from the higher charge's minimum (x = 0) to the lower's (x = 1). A charge's relaxation energy is its energy at the other's structure above its own minimum. Its phonon energy is from the cell's curvature along Q about that minimum, and its Huang–Rhys factor counts the phonons in its relaxation. A barrier on the curves is the least classical energy at which the two states meet, with the carrier at its band's edge. Tunnelling or a crossing off the line can make a real activation energy far lower, and a repulsive centre's field adds to it. Marcus's is (released − λ)²/4λ, for the mean relaxation energy λ, where the two are within twofold. A capture is inverted if it releases more than the final charge's relaxation energy. Light's energies are vertical ones, between the level and that band's edge. They're given where they lie in the gap and both charges keep the carrier on the defect, and don't show that it glows. A width is at half height, for a Gaussian. It takes one vibration along the line for all those in the cell, and so is narrower than they would give wherever soft and stiff ones both take part. A cross-section is for direct capture by many phonons alone, into one final structure, and is the coefficient over √(3kT/m), with the density-of-states mass. It leaves out capture through excited or hydrogen-like states, other vibrations, Auger capture and light, so a real one can be far larger. The carrier is taken to be in its band, though many oxides trap holes by themselves. A host's atom between the sites, with an empty site beside it, has sometimes just swung aside by about 1 Å, with its bonds whole. A small v is a vacancy.", "notes_with_values_in_HSE06_unless_they_name_another_method": ["In this host HSE06 traps a hole with no defect, about 0.11 eV from its band's edge. So a defect binds one only by as much as its level is deeper than that."], "band_gap_eV": {"HSE06": 5.72, "DD-r²SCAN": 6.58, "HISS": 6.58, "r²SCAN": 4.59}, "level_above_valence_band_eV": {"HSE06": 3.17, "DD-r²SCAN": 3.69, "HISS": 3.84, "r²SCAN": 2.41}, "distance_between_the_minima_u½Å": {"HSE06": 2.56, "DD-r²SCAN": 2.59, "HISS": 2.6, "r²SCAN": 2.53}, "longest_move_of_an_atom_Å": {"HSE06": 0.1, "DD-r²SCAN": 0.11, "HISS": 0.1, "r²SCAN": 0.11}, "part_of_each_relaxation_energy_from_ions_beyond_the_cell_eV": 0.28, "states": [{"charge": 3, "net_spin_μB": 1, "structure_in_HSE06": "One W lies between the sites, with 7 O at 2.03 to 2.28 Å and 1 Hf at 2.52 Å. Of the host's other atoms, these have drawn apart: Hf–O from 2.25 to 2.96 Å.", "relaxation_energy_eV": {"HSE06": 0.87, "DD-r²SCAN": 0.9, "HISS": 0.93, "r²SCAN": 0.83}, "phonon_energy_meV": {"HSE06": 28, "DD-r²SCAN": 28, "HISS": 29, "r²SCAN": 27}, "Huang_Rhys_factor": {"HSE06": 25.0, "DD-r²SCAN": 26.0, "HISS": 26.0, "r²SCAN": 24.0}}, {"charge": 2, "net_spin_μB": 0, "structure_in_HSE06": "One W lies between the sites, with 7 O at 2.05 to 2.30 Å and 3 Hf at 2.54 to 2.82 Å.", "relaxation_energy_eV": {"HSE06": 0.84, "DD-r²SCAN": 0.87, "HISS": 0.9, "r²SCAN": 0.79}, "phonon_energy_meV": {"HSE06": 27, "DD-r²SCAN": 27, "HISS": 28, "r²SCAN": 26}, "Huang_Rhys_factor": {"HSE06": 24.0, "DD-r²SCAN": 25.0, "HISS": 26.0, "r²SCAN": 23.0}}], "electron_capture": {"reaction": "W_i(+3) + e⁻ → W_i(+2)", "centre": "attractive", "energy_released_eV": {"HSE06": 2.55, "DD-r²SCAN": 2.89, "HISS": 2.73, "r²SCAN": 2.17}, "Marcus's_barrier_eV": {"HSE06": 0.84, "DD-r²SCAN": 1.13, "HISS": 0.9, "r²SCAN": 0.57}, "emitted_light_eV": {"HSE06": 1.71, "DD-r²SCAN": 2.02, "HISS": 1.83, "r²SCAN": 1.38}, "its_width_at_0_K_eV": {"HSE06": 0.46, "DD-r²SCAN": 0.46, "HISS": 0.47, "r²SCAN": 0.45}, "absorbed_light_that_frees_the_carrier_eV": {"HSE06": 3.43, "DD-r²SCAN": 3.8, "HISS": 3.67, "r²SCAN": 3.0}, "doubts_on_the_cross_section": "In HSE06 the capture releases over three times its relaxation energy, where one vibration gives far too little, and other routes usually take over. An attractive centre often captures much faster through its hydrogen-like states.", "direct_multiphonon_cross_section_at_300_K_cm²": {"HSE06": 3.9e-21, "DD-r²SCAN": 1.4e-23, "HISS": 8.5e-22, "r²SCAN": 8e-19}, "its_range_among_the_hybrids_in_decades": 2.4, "in_HSE06": {"coupling_eV_per_u½Å": 0.028, "coupling_taken_at": "W_i(+2)", "Sommerfeld_factor_at_300_K": 31.0, "coefficient_at_300_K_cm³_per_s": 3.6e-14, "cross_section_cm²": {"150 K": 6e-22, "450 K": 3.7e-20}, "its_activation_energy_near_300_K_eV": 0.12}}, "hole_capture": {"reaction": "W_i(+2) + h⁺ → W_i(+3)", "centre": "repulsive", "energy_released_eV": {"HSE06": 3.17, "DD-r²SCAN": 3.69, "HISS": 3.84, "r²SCAN": 2.41}, "barrier_rests_on_an_extended_curve_in": "HSE06, DD-r²SCAN and HISS", "Marcus's_barrier_eV": {"HSE06": 1.56, "DD-r²SCAN": 2.21, "HISS": 2.33, "r²SCAN": 0.79}, "emitted_light_eV": {"HSE06": 2.29, "DD-r²SCAN": 2.78, "HISS": 2.91, "r²SCAN": 1.58}, "its_width_at_0_K_eV": {"HSE06": 0.47, "DD-r²SCAN": 0.48, "HISS": 0.48, "r²SCAN": 0.46}, "absorbed_light_that_frees_the_carrier_eV": {"HSE06": 4.01, "DD-r²SCAN": 4.56, "HISS": 4.74, "r²SCAN": 3.21}, "doubts_on_the_cross_section": "In HSE06 the capture releases over three times its relaxation energy, where one vibration gives far too little, and other routes usually take over. The coupling along the line is very weak, as it is where symmetry forbids it, so other vibrations, or a band just past the edge, may carry the capture. A point charge overstates the repulsion of so heavy or weakly screened a carrier.", "direct_multiphonon_cross_section_at_300_K_cm²": {"HSE06": "under 1e-24", "DD-r²SCAN": "under 1e-24", "HISS": "under 1e-24", "r²SCAN": "under 1e-24"}, "in_HSE06": {"coupling_eV_per_u½Å": 0.0017, "coupling_taken_at": "W_i(+3)", "Sommerfeld_factor_at_300_K": 6.9e-06}}, "agreement_between_methods": {"the_level_lies": {"in the gap's upper half": "HSE06, DD-r²SCAN, HISS and r²SCAN"}, "the_lower_barrier_on_the_curves_is": {"the electron's": "HSE06, DD-r²SCAN and HISS", "neither, within 0.05 eV or both too high": "r²SCAN"}, "the_electron's_capture_is": {"inverted": "HSE06, DD-r²SCAN, HISS and r²SCAN"}, "the_hole's_capture_is": {"inverted": "HSE06, DD-r²SCAN, HISS and r²SCAN"}, "range_of_λ_among_the_hybrids_as_percent_of_its_mean": 7}, "atoms_in_HSE06": {"orbital_that_takes_the_carrier": "By Löwdin's projections at x = 0.5 and one k-point, which can make like atoms differ, it has 58% on W1 (mostly d) and 12% on Hf2 (mostly d), and 1% on the half of the atoms that is furthest from the defect.", "bonds_and_near_distances_that_change_most_Å_from_+3_to_+2": ["Hf4–O6 2.961 → 2.838", "Hf3–O3 2.510 → 2.410", "O5–W1 2.133 → 2.229", "O2–W1 2.047 → 2.129", "Hf2–W1 2.851 → 2.772", "O4–W1 2.077 → 2.155"], "columns": "atom | place at x = 0, in Å from the defect's middle | move to x = 1, in Å | moments at x = 0 and 1, in μB | Bader charges likewise", "nearest_atoms": ["W1 | 0.00 0.00 0.00 | -0.05 0.00 -0.09 | 0.61 0.00 | 2.00 1.62", "O1 | 0.78 -1.19 -1.45 | 0.01 -0.03 -0.06 | 0.03 0.00 | -1.33 -1.33", "O2 | 1.22 1.57 -0.49 | 0.03 0.06 -0.08 | 0.04 0.00 | -1.33 -1.34", "O4 | 0.31 -1.75 1.07 | 0.02 -0.02 0.01 | 0.03 0.00 | -1.32 -1.34", "O5 | 0.69 0.62 1.92 | -0.04 0.03 0.00 | 0.02 0.00 | -1.33 -1.34", "Hf1 | -1.15 -0.41 2.21 | 0.02 0.00 -0.04 | 0.01 0.00 | 2.54 2.54", "Hf2 | 2.56 0.01 -1.25 | -0.07 -0.01 0.04 | 0.10 0.00 | 2.69 2.62", "Hf3 | -2.83 0.02 -1.16 | 0.04 0.02 0.03 | 0.01 0.00 | 2.75 2.72", "Hf4 | -2.38 2.28 -3.88 | 0.01 -0.01 0.02 | 0.00 0.00 | 2.78 2.78"]}, "curves_in_HSE06": {"columns": "x | Q in u½Å | the cell's energy in eV above its own minimum, of W_i(+3) | of W_i(+2). Brackets mark a point that the curve leaves out, as one charge's electrons are changing their state there or before it, and a dash one that wasn't obtained.", "points": ["-2.04 | -5.22 | 2.606 | (4.948)", "-1.51 | -3.85 | 1.405 | 3.425", "-0.99 | -2.54 | 0.604 | 2.186", "-0.48 | -1.24 | 0.142 | 1.220", "0.00 | 0.00 | 0.000 | 0.558", "0.25 | 0.64 | 0.037 | 0.314", "0.50 | 1.28 | 0.148 | 0.140", "0.75 | 1.92 | 0.333 | 0.035", "1.00 | 2.56 | 0.589 | 0.000", "1.50 | 3.84 | 1.316 | 0.141", "2.03 | 5.19 | 2.391 | 0.601", "2.57 | 6.58 | (3.774) | 1.401", "3.14 | 8.03 | – | 2.600"]}, "host_crystal": {"primitive_cell_Å": ["5.1136 0.0000 -0.0068", "0.0000 5.1816 0.0000", "-0.8647 0.0000 5.2237"], "supercell_matrix": [[-1, 2, -1], [1, 2, 1], [2, -1, -1]], "nearest_image_Å": 12.4, "means_over_directions_in_r²SCAN": {"optical_permittivity": 4.55, "static_permittivity": 17.6, "mean_longitudinal_optical_phonon_meV": 83}, "masses_of_one_band_and_valley_in_HSE06": {"electron": {"density_of_states": 1.6, "harmonic_mean": 1.3}, "hole": {"density_of_states": 3.1, "harmonic_mean": 2.7}}}, "run_times": ["HSE06 relaxation and search for lower electronic states in our DFT code, 3 runs (145 atoms): 31 to 45 s each on one H100.", "HSE06 in our DFT code: both charges' relaxations, the points of both curves, and the searches for lower electronic states (145 atoms): 254 s on one H100.", "HSE06 relaxation of the perfect supercell, and band edges in the primitive cell, in our DFT code (144 atoms): 19 s on one H200.", "HSE06 electron–phonon couplings with the band edges in our DFT code (145 atoms): 185 s on one H100.", "DD-r²SCAN in our DFT code: both charges' relaxations, the points of both curves, and the searches for lower electronic states (145 atoms): 316 s on one H100.", "DD-r²SCAN relaxation of the perfect supercell, and band edges in the primitive cell, in our DFT code (144 atoms): 17 s on one H200.", "HISS in our DFT code: both charges' relaxations, the points of both curves, and the searches for lower electronic states (145 atoms): 336 s on one H100.", "HISS relaxation of the perfect supercell, and band edges in the primitive cell, in our DFT code (144 atoms): 49 s on one H200.", "r²SCAN in our DFT code: both charges' relaxations, the points of both curves, and the searches for lower electronic states (145 atoms): 1,657 s on 32 vCPUs (AMD EPYC 9755).", "r²SCAN relaxation of the perfect supercell, and band edges in the primitive cell, in our DFT code (144 atoms): 20 s on 32 vCPUs (AMD EPYC)."]}